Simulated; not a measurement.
{"formula": "Ba2ZnSnS5", "space_group": "Cmc2_1", "property": "relaxed structure and formation energy", "method": {"name": "r²SCAN+rVV10", "program": "dft"}, "notes": ["A learned potential took the relaxation's first steps, and DFT finished it. No distortion of lower symmetry was looked for, except any that an order of spins or orbitals brings, so the crystal may be unstable against one.", "The values with spin–orbit coupling rest on a further run, with no atom moved. All the others leave it out.", "The hull is built from a list of measured and predicted phases of these elements, in the same method. Most of those were relaxed by a learned potential and then loosely by DFT, which in a few left the potential's cell as it was.", "A label such as Ba1 counts that element's sites, in the structure's order.", "The formation energy is relative to bcc Ba, hcp Zn, grey Sn and orthorhombic S₈.", "Our list of phases has no other structure of this formula, so none was compared."], "caution": "Some of these results are doubtful; see the notes after them.", "values": {"formation_energy_eV_per_atom": -1.495, "energy_above_hull_meV_per_atom": 49, "cohesive_energy_eV_per_atom": 4.27, "band_gap_eV": 0.9, "gap_is_direct": true, "least_direct_gap_eV": 0.9, "density_g_per_cm3": 4.53, "volume_Å3_per_atom": 25.2, "magnetic_order": "none", "formation_energy_with_spin_orbit_eV_per_atom": -1.493, "band_gap_with_spin_orbit_eV": 0.9, "least_direct_gap_with_spin_orbit_eV": 0.9, "dimensions_of_bonding": 3, "is_polar": true, "nearest_neighbours_Å": {"Zn–S": 2.25, "Sn–S": 2.47, "Ba–S": 3.06}, "neighbours": {"Ba1": "8 S at 3.07 to 3.82 Å and 2 Zn at 3.78 Å [1 more S at 4.39 Å]", "Ba2": "8 S at 3.06 to 3.56 Å", "Zn": "4 S (1 at 2.25, 2 at 2.36 and 1 at 2.49 Å) [ZnS₄, with angles of 96, 103, 116 and 119°]", "Sn": "6 S at 2.47 to 2.69 Å [SnS₆ octahedron, angles 82 to 99°]", "S1": "2 Zn at 2.36 Å, 1 Sn at 2.57 Å and 2 Ba at 3.56 and 3.82 Å", "S2": "2 Sn at 2.63 Å (99° apart) and 3 Ba (1 at 3.14 and 2 at 3.20 Å)", "S3": "1 Zn at 2.49 Å, 2 Sn at 2.69 Å and 3 Ba (1 at 3.33 and 2 at 3.42 Å)", "S4": "1 Sn at 2.47 Å and 4 Ba at 3.19 Å", "S5": "1 Zn at 2.25 Å and 4 Ba (2 at 3.06 and 2 at 3.07 Å)"}, "shortest_distances_of_other_pairs_Å": {"Zn–Sn": 3.51, "Ba–Sn": 3.93}, "lowest_mixture_of_other_formulas": [{"formula": "Ba2SnS4", "space_group": "P2_1/c", "share_of_atoms": 0.778, "formation_energy_eV_per_atom": -1.707, "structure_is_from": "the Materials Project"}, {"formula": "ZnS", "space_group": "F-43m", "share_of_atoms": 0.222, "formation_energy_eV_per_atom": -0.973, "structure_is_from": "the Materials Project"}], "energy_above_that_mixture_meV_per_atom": 49}, "structure": {"cell": {"a": 4.01, "b": 18.021, "c": 12.552}, "sites": [["Ba", "4a", 0, 0.1121, 0], ["Ba", "4a", 0, 0.1271, 0.3843], ["Zn", "4a", 0, 0.4369, 0.2547], ["Sn", "4a", 0, 0.2123, 0.6725], ["S", "4a", 0, 0.07, 0.6557], ["S", "4a", 0, 0.2846, 0.0367], ["S", "4a", 0, 0.305, 0.3137], ["S", "4a", 0, 0.3488, 0.6899], ["S", "4a", 0, 0.5003, 0.4094]], "relaxed_in": "r²SCAN+rVV10", "before_relaxation": {"source": "a calculated one from the Alexandria database", "space_group": "Cmc2_1", "cell": {"a": 4.066, "b": 18.402, "c": 12.703}, "sites": [["Ba", "4a", 0, 0.1138, 0], ["Ba", "4a", 0, 0.1252, 0.3854], ["Zn", "4a", 0, 0.4328, 0.2574], ["Sn", "4a", 0, 0.2138, 0.6727], ["S", "4a", 0, 0.074, 0.6585], ["S", "4a", 0, 0.2838, 0.0365], ["S", "4a", 0, 0.3027, 0.314], ["S", "4a", 0, 0.3488, 0.6903], ["S", "4a", 0, 0.4984, 0.4098]]}}, "notes_on_the_results": {"notes": ["Through its 8 S, Ba1 shares faces with 3 Ba, edges with 3 Ba, 2 Zn and 3 Sn, and corners with 4 Ba, 2 Zn and 3 Sn. Through its 8 S, Ba2 shares faces with 3 Ba and 1 Sn, edges with 3 Ba and 2 Sn, and corners with 4 Ba, 5 Zn and 2 Sn. Through its 4 S, Zn shares edges with 2 Ba and 2 Sn, and corners with 7 Ba and 2 Zn (Zn–S–Zn 116°). Through its 6 S, Sn shares a face with 1 Ba, edges with 5 Ba, 2 Zn and 2 Sn, and corners with 5 Ba.", "No moments survive from a start with parallel spins.", "The band gap is direct, at Γ.", "At its size, the gap in r²SCAN+rVV10 is typically 20 to 40% too narrow, by our tests, and can be under half the real one."], "on_the_method": {"known_error": "On compounds with a large volume per atom in our tests, it missed measured formation enthalpies by 0.06 eV per atom and volumes by 1.7% on average. Its competing phases and elements may have used any of our builds. Put on one zero, their energies agreed within 0.13 meV per atom in nine of ten, but about one magnetic run in fifty ended in another state."}}, "run_times": {"relaxation_and_ground_state": ["The learned potential PET-MAD, first guess at the structure, which DFT may not use (18 atoms): 11 s on 4 vCPUs (Intel Xeon).", "r²SCAN+rVV10 single point, 2 runs (18 atoms): 16 s (24 k-points) and 24 s (20 k-points, spin-polarised) on 4 vCPUs (AMD EPYC).", "r²SCAN+rVV10 single point (18 atoms, 80 k-points): 13 s on 16 vCPUs (AMD EPYC).", "r²SCAN+rVV10 relaxation (18 atoms, 81 k-points, 8 steps): 25 s on 16 vCPUs (AMD EPYC).", "r²SCAN+rVV10 single point with band energies, 2 runs (18 atoms, 80 k-points): 12 s (bands at 4 k-points) and 23 s (bands at 69 k-points) on 16 vCPUs (AMD EPYC).", "r²SCAN+rVV10+SOC single point with band energies (18 atoms, 24 k-points, bands at 10 k-points): 27 s on 16 vCPUs (AMD EPYC).", "Together these used 30 vCPU-minutes."]}}